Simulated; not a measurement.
{"formula": "NaAuP2", "space_group": "C2/c", "property": "relaxed structure and formation energy", "method": {"name": "r²SCAN", "program": "dft", "known_error": "On compounds other than oxides and halides in our tests, it missed measured formation enthalpies by 0.06 eV per atom and volumes by 1.6% on average. Its competing phases and elements may have used any of our builds. Put on one zero, their energies agreed within 0.13 meV per atom in nine of ten, but about one magnetic run in fifty ended in another state."}, "notes": ["The values with spin–orbit coupling rest on a further run, with no atom moved. All the others leave it out.", "The hull is built from a list of measured and predicted phases of these elements, in the same method. Most of those were relaxed by a learned potential and then loosely by DFT, which in a few left the potential's cell as it was.", "In our tests the cohesive energies of 22 transition metals missed by 0.4 eV per atom on average, and a compound carries its elements' errors in proportion.", "The formation energy is relative to bcc Na, fcc Au and black P (measured enthalpies usually start from red P or else from white P, which lies higher).", "Our list of phases has no other structure of this formula, so none was compared."], "caution": "Some of these results are doubtful; see the notes after them.", "structure": {"cell": {"a": 6.222, "b": 10.813, "c": 5.684, "beta": 121.94}, "sites": [["Na", "4e", 0, 0.1832, 0.25], ["Au", "4e", 0, 0.9076, 0.25], ["P", "8f", 0.0525, 0.4055, 0.9681]], "relaxed_in": "r²SCAN", "before_relaxation": {"source": "a calculated one from the Open Quantum Materials Database", "space_group": "Cc", "cell": {"a": 6.468, "b": 10.735, "c": 5.65, "beta": 123.18}, "sites": [["Na", "4a", 0, 0.188, 0], ["Au", "4a", 0.0754, 0.0865, 0.5555], ["P", "4a", 0.0156, 0.4068, 0.3365], ["P", "4a", 0.1325, 0.4044, 0.7838]]}}, "values": {"formation_energy_eV_per_atom": -0.399, "energy_above_hull_meV_per_atom": 0, "cohesive_energy_eV_per_atom": 3.22, "band_gap_eV": 0.29, "gap_is_direct": false, "least_direct_gap_eV": 0.81, "density_g_per_cm3": 5.77, "volume_Å3_per_atom": 20.28, "magnetic_order": "none", "formation_energy_with_spin_orbit_eV_per_atom": -0.397, "band_gap_with_spin_orbit_eV": 0.33, "least_direct_gap_with_spin_orbit_eV": 0.86, "dimensions_of_bonding": 3, "is_polar": false, "nearest_neighbours_Å": {"P–P": 2.2, "Au–P": 2.37, "Na–Au": 2.98}, "neighbours": {"Na": "3 Au (1 at 2.98 and 2 at 3.01 Å), 4 P (2 at 3.00 and 2 at 3.12 Å) and 2 Na at 3.24 Å [4 more P at 3.72 to 3.82 Å]", "Au": "2 P at 2.37 Å (179° apart) and 3 Na (1 at 2.98 and 2 at 3.01 Å)", "P": "2 P at 2.20 and 2.23 Å, 1 Au at 2.37 Å and 2 Na at 3.00 and 3.12 Å"}, "shortest_distances_of_other_pairs_Å": {"Au–Au": 3.47}, "lowest_mixture_of_other_formulas": [{"formula": "NaAu2P3", "space_group": "C2/c", "share_of_atoms": 0.625, "formation_energy_eV_per_atom": -0.35, "structure_is_from": "our own calculations"}, {"formula": "Na3P7", "space_group": "P2_12_12_1", "share_of_atoms": 0.208, "formation_energy_eV_per_atom": -0.406, "structure_is_by_analogy": true}, {"formula": "Na2AuP", "space_group": "Cmcm", "share_of_atoms": 0.167, "formation_energy_eV_per_atom": -0.573, "structure_is_by_analogy": true}], "energy_above_that_mixture_meV_per_atom": -1}, "notes_on_the_results": {"notes": ["DFT reaches this structure both by itself and after a learned potential has taken the relaxation's first steps. No distortion of lower symmetry was looked for, except any that an order of spins or orbitals brings, so the crystal may be unstable against one.", "With a gap as narrow as this crystal's, r²SCAN can put the wrong valley lowest, as it does in Ge.", "The crystal's relaxation began in space group Cc with 8 atoms in the primitive cell, and ended within 0.03 Å of the higher symmetry of space group C2/c.", "Through its 4 P, Na shares edges with 2 Na. That count leaves out Au.", "The relaxed crystal is itself among the listed phases, one from OQMD.", "No moments survive from a start with parallel spins.", "The band gap is indirect, from the zone-boundary point k = (0.5, 0.5, 0) to a point near k = (0.77, 0, −0.46). The least direct gap lies at a point near k = (0.71, 0, −0.37). Here k is in the reciprocal axes of the conventional cell.", "In r²SCAN, a gap as narrow as this crystal's is often half the real one, or less."]}, "run_times": {"relaxation_and_ground_state": ["The learned potential PET-MAD, first guess at the structure, which DFT may not use (8 atoms): 11 s on 4 vCPUs (AMD EPYC).", "r²SCAN single point, 5 runs (8 atoms): from 8 s (80 k-points) to 21 s (256 k-points) on 4 vCPUs (Intel Xeon), summing to 79 s.", "r²SCAN relaxation, 3 runs (8 atoms): from 6 s (5×5×5 k-mesh, 4 steps) to 21 s (252 k-points, 7 steps) on 16 vCPUs, summing to 36 s.", "r²SCAN relaxation (8 atoms, 60 k-points, 6 steps): 18 s on 4 vCPUs (Intel Xeon).", "r²SCAN single point with band energies (8 atoms, 150 k-points, bands at 239 k-points): 8 s on 16 vCPUs (AMD EPYC).", "r²SCAN single point with band energies, 2 runs (8 atoms, 150 k-points): 13 s (bands at 45 k-points) and 13 s (bands at 15 k-points) on 4 vCPUs (Intel Xeon).", "r²SCAN+SOC single point with band energies (8 atoms, 80 k-points, bands at 14 k-points): 15 s on 16 vCPUs (Intel Xeon).", "Together these used 25 vCPU-minutes."]}}